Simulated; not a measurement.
{"formula": "La2Pd4Cu3", "space_group": "Cmce", "property": "optical response and colour of a metal", "method": {"name": "r²SCAN", "program": "dft", "known_error": "In our tests on 21 metals, its reflectance near 633 nm missed the measured one by 4 percentage points in the median, but by 19 to 28 in copper, TiN and AuAl₂, and in an earlier test by 38 in VN."}, "notes": ["The spectrum is that of independent particles, without local fields or spin–orbit coupling. The free electrons' damping isn't calculated, but taken as 0.1 eV. The transitions between bands are smeared by 0.1 eV, and their lifetimes, which would smooth peaks and dips, are left out.", "A reflectance is a flat surface's at normal incidence, and the colour is that of its mirror reflection in daylight. They and ε are means over polarisations. The film is free-standing and has that mean ε, and the sunlight is AM1.5G. The sphere is far smaller than the wavelength, and a value for a range is a mean over photon energy.", "r²SCAN puts the filled d bands of Cu too high, so any transitions from them begin too low, in a true metal by some tenths of an eV. r²SCAN misplaces the f levels of La, so the transitions from or to them are unreliable.", "The lowest plasmon is taken as the first energy at which ε₁ rises through zero with an ε₂ under 2, or under 5 if that zero is sharp. The strongest peak of energy loss can lie far higher. Over 8 eV ε₁ often grazes zero, so the plasmon can be many eV wide, and another zero could have counted. Its energy hasn't been tested against measurement."], "structure": {"cell": {"a": 5.505, "b": 15.27, "c": 7.69}, "sites": [["La", "8f", 0, 0.1142, 0.4204], ["Pd", "8e", 0.25, 0.4367, 0.25], ["Pd", "8f", 0, 0.1737, 0.0156], ["Cu", "4a", 0, 0, 0], ["Cu", "8e", 0.25, 0.267, 0.25]], "relaxed_in": "r²SCAN", "starting_structure": "a calculated one from the Alexandria database"}, "values": {"unscreened_plasma_energy_of_free_electrons_eV": 2.98, "least_unscreened_plasma_energy_over_polarisations_eV": 2.93, "polarisation_of_plasmon_and_onset": "none, as they are those of the mean ε", "lowest_plasmon_eV": 9.57, "interband_onset_eV": null, "reflectance_percent": {"450 nm": 51, "550 nm": 52, "633 nm": 55, "650 nm": 55}, "permittivity_at_633_nm": {"ε1": 1.0, "ε2": 22}, "interband_ε2": {"0.5 eV": 51, "0.75 eV": 32, "1 eV": 27, "1.25 eV": 28, "1.5 eV": 25, "2 eV": 22, "3 eV": 14, "5 eV": 7.8}, "colour_CIELAB": {"L*": 78, "a*": 2, "b*": 2, "C*": 3}, "sunlight_absorbed_by_an_opaque_piece_percent": 45, "daylight_through_a_10_nm_film_percent": 24, "width_of_hyperbolic_range_eV": 0.0, "absorption_of_a_small_sphere_in_water_um2_per_um3": {"400 to 700 nm": 15, "700 to 1350 nm": 4.9}, "mean_interband_ε2_from_800_to_2500_nm": 30}, "ground_state": {"method": "r²SCAN", "program": "dft", "energy_above_hull_meV_per_atom": 59, "magnetic_order": "none"}, "notes_on_the_results": {"notes": ["The free electrons' plasma energy is 2.98 eV (2.9 along a, 3.0 along b and 3.0 along c). The mean ε₁ first rises through zero at 0.84 eV, but with an ε₂ of 29 that is too damped to count as a plasmon. The lowest zero that is sharp, or has little loss, is the plasmon at 9.57 eV.", "The mean ε₂ of the transitions between bands is already over 1 at 0.3 eV, the lowest energy that is looked at, so no onset is given. A clear window, in which it stays under 1 just above the plasmon, is looked for only where the plasmon lies under 5 eV.", "At 633 nm, by axis, ε is 2.7 + 24i along a, −2.6 + 20i along b and 2.9 + 23i along c. Depending on the polarisation, it reflects 55% along a, 56% along b and 54% along c, a contrast of 2 points.", "The absorption of a small sphere of it in water has no strong, clear peak between 0.5 and 5 eV, but rises to 69 μm² per μm³ by 5 eV. The sphere's plasmon needs ε₁ near −3.5 and a small ε₂.", "From 1.75 eV to 2.79 eV, ε₁ is negative for one polarisation and positive for another, and that is the widest of several such stretches. But to count as hyperbolic it has to be larger in size than ε₂ in both, and no such range is 0.05 eV wide. Within that stretch it comes nearest at 1.95 eV, where ε is 2.8 + 24i along a, −2.6 + 20i along b and 3.2 + 23i along c."]}, "run_times": {"this_property": ["r²SCAN single point with independent-particle optics (18 atoms, 192 k-points, 96-point k-mesh for the optics, 335 bands, k·p interpolation between the k-points): 80 s on 16 vCPUs (Intel Xeon)."]}}